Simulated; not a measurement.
{"title": "NF₂• taking H from (*Si)₂(*SiH)SiH, on Si(100)-(2×1), with one H on each dimer atom", "sort": "abstraction by a radical", "process": "chemical etching, by neutral molecules or atoms in a vacuum, with no ions, light or solvent", "equation": "(*Si)₂(*SiH)SiH + NF₂(g) → (*Si)₂(*SiH)Si• + NHF₂(g)", "notation": "A star marks an atom that is bound to the rest of the solid, a dot a dangling bond, and (g) one molecule or atom in the gas.", "surface": "Si(100)-(2×1), with one H on each dimer atom.", "molecules": ["NF₂, nitrogen difluoride"], "series": [{"series": "A radical takes an atom from the surface (the surface: Si(100)-(2×1), with one H on each dimer atom; the site: 1; the bond: to H; the atom's end groups: H; the atom's bonds to the solid: 3)", "what_changes": "the etchant", "here": "NF₂"}, {"series": "A radical takes an atom from the surface (the etchant: NF₂; the atom's end groups: H; the atom's bonds to the solid: 3; the kind of bond: an end group's)", "what_changes": "the surface and its site", "here": "Si(100)-(2×1), with one H on each dimer atom; site 1; (*Si)₂(*SiH)SiH; bond to H"}], "method": {"slab": "The slab was cut from the bulk crystal, with 7 atomic layers and an H-capped back. The lowest 2 layers and their H are held. For this record DFT relaxed all but the 32 held atoms of the slab's 80 (Si₅₆H₂₄), in a periodic cell of 10.87 by 10.87 Å at 90° (1.18 nm²) that is 27.5 Å high. The cell's sides and the held atoms' places were set beforehand, with our DFT code, another plane-wave PAW code.", "dft": "Plane-wave PAW DFT in VASP 6.6.1, with a cutoff of 500 eV, a 2×2 mesh of k-points shifted from Γ by 0.5 and 0.5 of a step, Gaussian smearing of 0.01 eV and a dipole correction. Each gas is one molecule in a box, at the same cutoff. The PAW datasets are VASP's F_GW_new, H_GW, N_GW_new and Si, whose projectors are applied in real space on slabs. Structures were converged on r²SCAN+rVV10's own forces, to 0.03 eV/Å unless a doubt says otherwise, by our optimiser, in which a learned potential only chooses the next point. Each energy is then a single point from a fresh start, with its total moment held at a whole number. Where a closed shell on a slab had orbitals that polarise easily, or a narrow gap, a start with opposed moments was tried too, and a triplet if that won, if the gap was narrow or, in r²SCAN+rVV10, if one atom had filled and empty levels close together. A molecule with a small gap was tried at other total moments. Other methods began from r²SCAN+rVV10's moments, and on a slab kept an open shell's total. The lowest state is given, and that search can miss a lower one. The values in HSE06-D3(BJ), rev-vdW-DF2 and RPBE are such single points on r²SCAN+rVV10's structures, and not those methods' own minima or saddles. RPBE has no dispersion term, so can put a state that dispersion binds, as it does a large adsorbed molecule, far too high. Short launches in RPBE start each run, seed its spins, and print the charges of r²SCAN+rVV10's orbitals, which they then hold still. Their energies and forces, of which VASP can warn, aren't used. HSE06's exact exchange is on VASP's coarser grid (PRECFOCK = Fast), which by an estimate puts about 1% of such cases off by 0.02 to 0.05 eV, or over 10% of a small value.", "search": "Paths were searched with the potential PET-MAD (PET-MAD-S 1.6, learned from r²SCAN without spin), with D3(BJ) added. From 1 choice of reacting atoms it relaxed 110 poses with the bonds half made, tried to climb from 16 of them to saddles, and drove the bonds from 10 other starts, and found 18 paths, repeats included. 2 of the lowest paths were then tried in DFT. The record gives one that runs downhill from the gas if there is one, and otherwise the lowest, preferring those without side reactions. Each saddle has a negative curvature in DFT, and was followed down on both sides. A lower path, or another reaction altogether, may exist. Any barrier between the gas and the path's start wasn't searched for in DFT. Beside those counts, a second search from 34 new starts, with another learned potential, offered DFT one further path. The path that is given came from it. The lowest product was also sought by a second search, from new starts.", "clusters": "A value “on a cluster” is the slab's in HSE06-D3(BJ), plus the named method's less HSE06-D3(BJ)'s on H10F2NSi4, which is cut from each structure around the reacting atoms, with H on its 8 cut bonds. A gas is its own cluster. Those runs are PySCF's, all-electron and scalar-relativistic (X2C), with density fitting and no counterpoise correction. The functionals are in x2c-TZVPPall with added diffuse functions, and the VV10 and rVV10 terms are evaluated on densities that were converged without them. CCSD(T) is on restricted Hartree–Fock orbitals in x2c-TZVPPall, with a frozen core, and without the empty natural orbitals that MP2 and HSE06 hardly fill. MP2 adds those orbitals and the step to x2c-QZVPPall with diffuse functions, without extrapolating. Whatever the cluster leaves out, such as most of a molecule's binding by dispersion, stays the hybrid's. As a test of the cut, the change from r²SCAN+rVV10 to HSE06-D3(BJ) in the barrier differs by 0.00 eV between cluster and slab, or 0% of that value. In six steps of deposition, ωB97M-V's values on a cluster lay a mean 0.07 eV (6%) from its values on the whole slab in our DFT code, mostly binding more, and 0.19 eV (25%) for one adsorption.", "zero_point_terms": "They are harmonic, from the vibrations of 9 atoms at and around the reacting bonds, with all the others held. DFT's are from central differences of 0.03 Å, which soften the turning of an X–H, so that a free H₂'s or HF's reads up to about 200i cm⁻¹. "}, "known_errors": ["For five abstractions of H from silanes and germane by H or Br atoms in the gas, whose measured activation energies are 0.03 to 0.22 eV, r²SCAN+rVV10 and HSE06-D3(BJ) gave no barrier, and CCSD(T) on r²SCAN+rVV10's paths was 67% too low, so all missed our mark. These checks, and any counts of repeated searches, are from calculations in our DFT code, another code. The quickest 26 of 28 steps that were searched afresh in both codes had the same sort of outcome, though in one a search found only a part of the path. Their r²SCAN+rVV10 barriers and other energies differed by a mean 0.018 eV (under 2%), and by at most 0.05 eV but for two reaction energies (0.13 and 0.28 eV), whose searches probably found different products. The other 2 weren't compared.", "In a random 44 steps with a whole barrier, a harder search from another seed moved that by a mean 0.04 eV (3%), and lowered no highest saddle by over 0.05 eV, but in two it found only a barrier 0.3 or 0.5 eV (5 or 48%) higher. Of eight with a partial or stray path, it lowered one by 1.05 eV (75% of those barriers' mean). Of 11 with no barrier, it gave a saddle in one. ", "Energies are electronic ones, extrapolated to no smearing, with no zero-point, thermal or entropy terms and no spin–orbit coupling. They hold for this slab and coverage, and the slab's size wasn't varied for this case."], "doubts": ["Semilocal DFT spreads an unpaired electron too widely, which usually lowers a radical's barriers, and can remove them.", "This is the flat monohydride, whereas a wafer that was last cleaned in HF is rougher and richer in H."], "reacting_bonds": {"mechanism_searched": "The radical takes H from Si, and leaves with it.", "site_and_mechanism": "directly", "bonds_to_form": ["N81–H73"], "bonds_to_break": ["Si49–H73"]}, "outcome": "One saddle was found on the path.", "values": [{"quantity": "barrier", "definition": "The energy of the saddle less that of the adsorbed complex. The path itself starts 0.04 eV above the latter, and no barrier between those two was calculated.", "eV": {"r²SCAN+rVV10": 0.42, "CCSD(T) on a cluster": 0.7, "HSE06-D3(BJ)": 0.5, "rev-vdW-DF2": 0.26, "RPBE": 0.34, "ωB97M-V on a cluster": 0.68}, "agreement": "The slab's 3 methods with dispersion span 0.24 eV, or 57% of r²SCAN+rVV10's value.", "zero_point_term_to_add_eV": {"r²SCAN+rVV10": -0.05}}, {"quantity": "saddle's energy from the gas", "definition": "The energy of the saddle less that of the reactants apart. It's negative where the saddle lies below the gas's level.", "eV": {"r²SCAN+rVV10": 0.27, "CCSD(T) on a cluster": 0.6, "HSE06-D3(BJ)": 0.4, "rev-vdW-DF2": 0.14, "RPBE": 0.5, "ωB97M-V on a cluster": 0.57}, "agreement": "The slab's 3 methods with dispersion agree on the sign, and span 0.26 eV, or 96% of r²SCAN+rVV10's value. RPBE, without dispersion, has the same sign as r²SCAN+rVV10.", "zero_point_term_to_add_eV": {"r²SCAN+rVV10": -0.04}}, {"quantity": "reverse barrier", "definition": "The energy of the saddle less that of the path's end.", "eV": {"r²SCAN+rVV10": 0.27, "CCSD(T) on a cluster": 0.61, "HSE06-D3(BJ)": 0.46, "rev-vdW-DF2": 0.23, "RPBE": 0.2, "ωB97M-V on a cluster": 0.57}, "agreement": "The slab's 3 methods with dispersion span 0.23 eV, or 85% of r²SCAN+rVV10's value.", "zero_point_term_to_add_eV": {"r²SCAN+rVV10": -0.19}}, {"quantity": "largest rise", "definition": "Each method's own largest rise from one state to a later one, between the reactants and the products, among the states that it calculated. In r²SCAN+rVV10 it's from the adsorbed complex to the saddle.", "eV": {"r²SCAN+rVV10": 0.42, "CCSD(T) on a cluster": 0.7, "HSE06-D3(BJ)": 0.5, "rev-vdW-DF2": 0.27, "RPBE": 0.5, "ωB97M-V on a cluster": 0.68}, "agreement": "The slab's 3 methods with dispersion span 0.23 eV, or 55% of r²SCAN+rVV10's value.", "zero_point_term_to_add_eV": {"r²SCAN+rVV10": -0.05}}, {"quantity": "adsorption energy", "definition": "The energy of the adsorbed complex less that of the reactants apart. It's negative where the gas binds, before it reacts. Only places near the reacting sites were searched.", "eV": {"r²SCAN+rVV10": -0.15, "CCSD(T) on a cluster": -0.1, "HSE06-D3(BJ)": -0.1, "rev-vdW-DF2": -0.12, "RPBE": 0.16, "ωB97M-V on a cluster": -0.11}, "agreement": "The slab's 3 methods with dispersion agree on the sign, and span 0.05 eV, or 33% of r²SCAN+rVV10's value. RPBE, without dispersion, has the opposite sign to r²SCAN+rVV10.", "zero_point_term_to_add_eV": {"r²SCAN+rVV10": 0.01}}, {"quantity": "reaction energy", "definition": "The energy of the products apart less that of the reactants apart. It's negative where the step releases energy. The surface after was relaxed from this path's end, and may not be in its lowest form.", "eV": {"r²SCAN+rVV10": 0.26, "CCSD(T) on a cluster": 0.13, "HSE06-D3(BJ)": 0.14, "rev-vdW-DF2": 0.15, "RPBE": 0.18, "ωB97M-V on a cluster": 0.16}, "agreement": "The slab's 3 methods with dispersion agree on the sign, and span 0.12 eV, or 46% of r²SCAN+rVV10's value. RPBE, without dispersion, has the same sign as r²SCAN+rVV10.", "zero_point_term_to_add_eV": {"r²SCAN+rVV10": 0.15}}, {"quantity": "reaction energy before anything leaves", "definition": "The energy of the path's end less that of the reactants apart.", "eV": {"r²SCAN+rVV10": 0.0, "CCSD(T) on a cluster": -0.01, "HSE06-D3(BJ)": -0.06, "rev-vdW-DF2": -0.09, "RPBE": 0.3, "ωB97M-V on a cluster": 0.0}, "agreement": "The slab's 3 methods with dispersion span 0.09 eV.", "zero_point_term_to_add_eV": {"r²SCAN+rVV10": 0.15}}, {"quantity": "desorption energy of what leaves", "definition": "The energy of the products apart less that of the path's end. It includes the surface's relaxation afterwards, and no barrier to it was searched for.", "eV": {"r²SCAN+rVV10": 0.26, "CCSD(T) on a cluster": 0.14, "HSE06-D3(BJ)": 0.2, "rev-vdW-DF2": 0.24, "RPBE": -0.12, "ωB97M-V on a cluster": 0.15}, "agreement": "The slab's 3 methods with dispersion agree on the sign, and span 0.06 eV, or 23% of r²SCAN+rVV10's value. RPBE, without dispersion, has the opposite sign to r²SCAN+rVV10.", "zero_point_term_to_add_eV": {"r²SCAN+rVV10": 0.0}}], "rate_constants": {"about": "log₁₀ of rates in s⁻¹ over one saddle at one site, by harmonic transition-state theory. Each takes its method's energies, and r²SCAN+rVV10's quantum vibrations of the atoms that the zero-point terms cover, with those under 50 cm⁻¹ raised to that. The spread is that of the methods with dispersion. It isn't the whole error, since tunnelling, other paths, anharmonic motion and the other atoms' entropy are left out. None is given where a barrier is too low for the theory, or from a molecule that the method binds by under 3kT. They haven't been checked against measurements, and aren't rates of growth or etching.", "tables": [{"of": "From the gas over the saddle. It's for a free site and an ideal gas at 1 Torr, and holds while adsorbed molecules mostly desorb again. None is given where they would mostly fill the site.", "rates": [{"celsius": 25, "log10_per_second": {"r²SCAN+rVV10": -2.2, "CCSD(T) on a cluster": -7.7, "HSE06-D3(BJ)": -4.4, "rev-vdW-DF2": 0.0, "RPBE": -6.0, "ωB97M-V on a cluster": -7.3}, "spread_in_decades": 7.7}, {"celsius": 250, "log10_per_second": {"r²SCAN+rVV10": -0.1, "CCSD(T) on a cluster": -3.3, "HSE06-D3(BJ)": -1.4, "rev-vdW-DF2": 1.1, "RPBE": -2.3, "ωB97M-V on a cluster": -3.0}, "spread_in_decades": 4.4}, {"celsius": 600, "log10_per_second": {"r²SCAN+rVV10": 1.2, "CCSD(T) on a cluster": -0.7, "HSE06-D3(BJ)": 0.4, "rev-vdW-DF2": 1.9, "RPBE": -0.1, "ωB97M-V on a cluster": -0.6}, "spread_in_decades": 2.6}]}, {"of": "From the adsorbed complex over the saddle. The molecule can desorb instead, so this doesn't rank gases by how readily they react.", "rates": [{"celsius": 25, "log10_per_second": {"r²SCAN+rVV10": 5.7, "CCSD(T) on a cluster": 0.9, "HSE06-D3(BJ)": 4.3, "rev-vdW-DF2": 8.3, "RPBE": null, "ωB97M-V on a cluster": 1.3}, "spread_in_decades": 7.4}]}, {"of": "Backwards from the path's end over the saddle. The molecule can desorb instead, so this doesn't rank gases by how readily they react.", "rates": [{"celsius": 25, "log10_per_second": {"r²SCAN+rVV10": 10.8, "CCSD(T) on a cluster": 5.1, "HSE06-D3(BJ)": 7.6, "rev-vdW-DF2": 11.4, "RPBE": null, "ωB97M-V on a cluster": 5.8}, "spread_in_decades": 6.3}, {"celsius": 250, "log10_per_second": {"r²SCAN+rVV10": 11.5, "CCSD(T) on a cluster": 8.3, "HSE06-D3(BJ)": 9.7, "rev-vdW-DF2": 11.9, "RPBE": null, "ωB97M-V on a cluster": 8.7}, "spread_in_decades": 3.6}, {"celsius": 600, "log10_per_second": {"r²SCAN+rVV10": 12.0, "CCSD(T) on a cluster": null, "HSE06-D3(BJ)": null, "rev-vdW-DF2": 12.2, "RPBE": null, "ωB97M-V on a cluster": null}}]}]}, "notes": ["A separate search over sites and conformers found no product of this equation alone that lies more than 0.05 eV below this path's.", "In the potential, 6 of the 18 paths that were found reached the product with no saddle."], "states": {"about": "All of these are r²SCAN+rVV10's, unless a key names another method. An atom's number is its place in the cell, and a bonded neighbour is any atom within about 1.3 times the sum of the covalent radii, which at a saddle can be a mere contact. Energies count from the surface before the step, with any arriving gas far away. An imaginary wavenumber is from DFT's curvature along a direction that the optimiser's model gave, so its size is roughly a lower limit. Stiff vibrations are the harmonic ones above 1300 cm⁻¹, of the atoms around the reacting bonds alone. An atom's moment is that within its Voronoi cell. A slab's gap and edges are those of the whole thin slab at its k-points, surface states and underside included, so they aren't the material's own. Those points omit Γ, so they can overstate even the slab's gap, and serve only to compare states. Where a molecule has no bound empty level, its LUMO is a state of its box. The dipole is the whole cell's, and is positive where its positive end is on top. Bader's charges are left out where their basins were doubtful, and on a slab with covalent bonds between like atoms, where their signs can mislead. Hirshfeld's are on another scale, and are usually several times smaller. ", "in_order": [{"state": "the surface before the step", "is": "a minimum", "lengths_Å": {"Si49–H73": 1.49}, "stiff_vibrations_per_cm": [2153, 2159], "bonded_neighbours_Å": {"Si49": "H73 1.49, Si41 2.35, Si48 2.36, Si52 2.41", "H73": "Si49 1.49"}, "hirshfeld_charges_e": {"Si49": 0.07, "H73": -0.07}, "gap_eV": {"r²SCAN+rVV10": 1.69, "HSE06-D3(BJ)": 2.12}, "band_edges_from_the_vacuum_eV": {"r²SCAN+rVV10": {"highest_filled": -5.25, "lowest_empty": -3.56}, "HSE06-D3(BJ)": {"highest_filled": -5.5, "lowest_empty": -3.38}}, "dipole_e_Å": 0.04}, {"state": "the arriving gas", "is": "a molecule of NF₂", "bonded_neighbours_Å": {"N81": "F82 1.36, F83 1.36"}, "hirshfeld_charges_e": {"N81": 0.12}, "moments_muB": {"molecule": 1.0, "N81": 0.79}, "homo_lumo_gap_eV": {"r²SCAN+rVV10": 3.42, "HSE06-D3(BJ)": 5.02}}, {"state": "the adsorbed complex", "is": "a minimum off the path, the lowest that was found with the gas whole, which may lie at another site", "energy_eV": -0.15, "lengths_Å": {"F82–Si48": 3.39, "F82–Si45": 3.39}, "stiff_vibrations_per_cm": [2154, 2164], "bonded_neighbours_Å": {"Si45": "Si38 2.35, Si53 2.36, Si54 2.36, Si33 2.38", "Si48": "Si36 2.35, Si56 2.36, Si49 2.36, Si33 2.38", "F82": "N81 1.36"}, "hirshfeld_charges_e": {"Si45": -0.01, "Si48": -0.01, "F82": -0.02}, "moments_muB": {"cell": 1.0, "N81": 0.79, "F83": 0.11}, "gap_eV": {"r²SCAN+rVV10": 1.08, "HSE06-D3(BJ)": 1.79}, "dipole_e_Å": 0.07}, {"state": "the path's start", "is": "a minimum", "energy_eV": -0.1, "lengths_Å": {"N81–H73": 2.72, "Si49–H73": 1.49}}, {"state": "the saddle", "is": "a saddle", "energy_eV": 0.27, "lengths_Å": {"N81–H73": 1.37, "Si49–H73": 1.69}, "angles_deg": {"Si49–H73–N81": 164}, "imaginary_wavenumber_per_cm": 1306, "stiff_vibrations_per_cm": [2160], "bonded_neighbours_Å": {"Si49": "H73 1.69, Si41 2.35, Si48 2.35, Si52 2.40", "H73": "Si49 1.69", "N81": "F82 1.39, F83 1.39"}, "hirshfeld_charges_e": {"Si49": 0.04, "H73": -0.03, "N81": 0.1}, "moments_muB": {"cell": 1.0, "N81": 0.43, "Si49": 0.2}, "gap_eV": {"r²SCAN+rVV10": 0.99, "HSE06-D3(BJ)": 1.46}, "dipole_e_Å": -0.09}, {"state": "the path's end", "is": "a minimum", "energy_eV": 0.0, "lengths_Å": {"N81–H73": 1.05, "Si49–H73": 2.43}, "stiff_vibrations_per_cm": [1342, 1460, 2160, 2923], "bonded_neighbours_Å": {"Si49": "Si48 2.34, Si41 2.34, Si52 2.39", "H73": "N81 1.05", "N81": "H73 1.05, F82 1.41, F83 1.41"}, "hirshfeld_charges_e": {"Si49": 0.02, "H73": 0.07, "N81": 0.06}, "moments_muB": {"cell": 1.0, "Si49": 0.48, "H73": 0.14}, "gap_eV": {"r²SCAN+rVV10": 1.03, "HSE06-D3(BJ)": 1.39}, "dipole_e_Å": -0.06}, {"state": "the surface after the step", "is": "a minimum", "stiff_vibrations_per_cm": [2160], "bonded_neighbours_Å": {"Si49": "Si48 2.34, Si41 2.34, Si52 2.40"}, "hirshfeld_charges_e": {"Si49": 0.01}, "moments_muB": {"cell": 1.0, "Si49": 0.67}, "gap_eV": {"r²SCAN+rVV10": 1.12, "HSE06-D3(BJ)": 1.47}, "band_edges_from_the_vacuum_eV": {"r²SCAN+rVV10": {"highest_filled": -5.09, "lowest_empty": -3.97}, "HSE06-D3(BJ)": {"highest_filled": -5.28, "lowest_empty": -3.81}}, "dipole_e_Å": 0.03}, {"state": "the leaving gas", "is": "a molecule of NHF₂", "lengths_Å": {"N81–H73": 1.03}, "stiff_vibrations_per_cm": [1336, 1452, 3300], "bonded_neighbours_Å": {"H73": "N81 1.03", "N81": "H73 1.03, F83 1.40, F82 1.40"}, "hirshfeld_charges_e": {"H73": 0.13, "N81": 0.05}, "homo_lumo_gap_eV": {"r²SCAN+rVV10": 6.84, "HSE06-D3(BJ)": 8.16}}]}, "structures": {"about": "Positions in Å of the reacting groups and the atoms that hold them, with the vacuum along +z. The minima and saddles are r²SCAN+rVV10's. The slab is periodic in its plane, so two bonded atoms may be printed a cell apart.", "the path's start": "Si41 4.16 6.72 13.72; Si48 1.44 4.00 13.72; Si49 3.24 4.92 14.93; Si52 4.94 3.22 14.93; H73 2.90 5.27 16.33; N81 1.45 6.20 18.43; F82 1.95 7.31 17.83; F83 0.47 5.79 17.58", "the saddle": "Si41 4.16 6.73 13.71; Si48 1.43 4.00 13.71; Si49 3.25 4.91 14.88; Si52 4.94 3.21 14.93; H73 2.75 5.39 16.42; N81 2.11 6.01 17.47; F82 2.33 7.33 17.11; F83 0.80 5.79 17.09", "the path's end": "Si41 4.16 6.73 13.72; Si48 1.42 4.00 13.72; Si49 3.28 4.88 14.83; Si52 4.96 3.19 14.92; H73 2.45 5.58 17.00; N81 1.79 6.23 17.50; F82 2.18 7.43 16.88; F83 0.60 5.89 16.81"}, "run_times": ["search for the step's paths with the learned potential PET-MAD and D3(BJ) (83 atoms): 1,386 s on 16 vCPUs (AMD EPYC).", "starts for a second search with the learned potential PET-MAD and D3(BJ) (83 atoms): 168 s on 8 vCPUs (AMD EPYC).", "searches for saddles and their ends with a learned potential, and not DFT (83 atoms): 26 s on one shared H100.", "single points on a second search's paths with the learned potential PET-MAD and D3(BJ) (83 atoms): 44 s on 4 vCPUs (AMD EPYC).", "search for the lowest product with the learned potential PET-MAD and D3(BJ) (83 atoms): 99 s on 16 vCPUs (AMD EPYC).", "first guesses at the step's saddles with the learned potential PET-MAD and D3(BJ) (83 atoms): 177 s on 16 vCPUs (AMD EPYC).", "relaxations with a learned potential, and not DFT (79 atoms): 5 s on one shared H100.", "checks of the proposed structures with the learned potential PET-MAD and D3(BJ) (83 atoms): 49 s on 8 vCPUs (AMD EPYC).", "single points of a molecule or a capped cluster in HSE06-D3(BJ), ωB97M-V, r²SCAN+rVV10, in a triple-zeta basis, in PySCF, 7 runs (3 to 17 atoms): 17 to 278 s each on 8 vCPUs (AMD EPYC, Intel Xeon).", "CCSD(T) of a molecule or a capped cluster in a triple-zeta basis, with MP2 in a quadruple-zeta one, in PySCF, 3 runs (3 to 14 atoms): 13 to 58 s each on 8 vCPUs (AMD EPYC, Intel Xeon).", "CCSD(T) of a molecule or a capped cluster in a triple-zeta basis, with MP2 in a quadruple-zeta one, in PySCF, 4 runs (13 to 17 atoms): 213 to 2,339 s each on 16 vCPUs (AMD EPYC)."]}